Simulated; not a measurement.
{"formula": "Sc6Ru5Zn", "space_group": "Immm", "property": "plasma frequency and Fermi velocity", "method": {"name": "r²SCAN", "program": "The DFT code and BoltzTraP2 26.3.1", "known_error": "In our tests on 28 metals, its plasma frequencies missed the measured ones by 13% in the median and were mostly too high, most of all in the magnets Fe and FeSn, at 1.7 and 2.6 times the measured."}, "notes": ["BoltzTraP2 interpolated the bands from 454 irreducible k-points. The sums over the Fermi surface are at 300 K, without spin–orbit coupling. The plasma frequency is Drude's, unscreened. All electrons are taken to have one mean free path λ, which isn't calculated. Correlations that make electrons heavier are left out."], "structure": {"cell": {"a": 4.549, "b": 6.442, "c": 13.559}, "sites": [["Sc", "4g", 0, 0.2379, 0], ["Sc", "8l", 0, 0.2564, 0.329], ["Ru", "2b", 0, 0.5, 0.5], ["Ru", "4i", 0, 0, 0.1671], ["Ru", "4j", 0.5, 0, 0.3374], ["Zn", "2c", 0.5, 0.5, 0]], "relaxed_in": "r²SCAN", "starting_structure": "a calculated one from the Alexandria database"}, "values": {"plasma_frequency_eV": 4.7, "rms_fermi_velocity_1e5_m_per_s": 5.31, "resistivity_times_mean_free_path_1e-16_ohm_m2": 12.7, "lowest_plasma_frequency_eV": 4.67, "highest_plasma_frequency_eV": 4.73, "resistivity_times_mean_free_path_along_best_axis_1e-16_ohm_m2": 12.2, "resistivity_times_mean_free_path_along_worst_axis_1e-16_ohm_m2": 13.6}, "ground_state": {"method": "r²SCAN", "program": "dft", "energy_above_hull_meV_per_atom": 0, "magnetic_order": "none"}, "notes_on_the_results": {"notes": ["The plasma frequency is 4.73 eV along a, 4.68 along b and 4.67 along c, with a root mean square of 4.70. On their own k-mesh, these sums have 0.49 states per eV and atom at the Fermi level.", "The resistivity times λ is 12.2 × 10⁻¹⁶ Ω m² along a, 12.3 along c and 13.6 along b, with a harmonic mean of 12.7."]}, "run_times": {"this_property": ["r²SCAN single point with band energies, 5 runs (12 atoms, 240 k-points): from 11 s (bands at 77 k-points) to 23 s (bands at 320 k-points) on 16 vCPUs (AMD EPYC), summing to 93 s.", "BoltzTraP2, band interpolation and Boltzmann transport, 3 runs (12 atoms, 8 bands): from 5 s (454 irreducible k-points) to 6 s (188 irreducible k-points) on 4 vCPUs (AMD EPYC), summing to 17 s.", "Together these used 26 vCPU-minutes."]}}